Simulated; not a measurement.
{"formula": "C19H14O2S3", "space_group": "P-1", "property": "effective masses", "method": {"name": "r²SCAN+rVV10 without spin–orbit coupling or phonons, as the bare bands' conductivity masses, averaged over each edge's carriers at 300 K", "program": "The DFT code and BoltzTraP2 26.3.1"}, "notes": ["A carrier's mass is the harmonic mean over directions.", "The distance to the next band is the least at one k-point, among the states within 0.1 eV of the edge.", "A density-of-states mass gives the effective density of states at 300 K, and can lie under the conductivity mass where a band isn't parabolic.", "Values are capped at 50 mₑ. A heavier mass is only rough, and the interpolation's noise can make it far too light.", "Coordinates of k are in the reciprocal axes of the conventional cell.", "The remaining notes are on the crystal's structure and ground state.", "In a crystal of molecules, the gap in r²SCAN+rVV10 was typically 35 to 45% narrower than by G₀W₀ in our tests."], "caution": "Some of these results are doubtful; see the notes after them.", "structure": {"cell": {"a": 7.458, "b": 11.786, "c": 11.241, "alpha": 60.11, "beta": 88.24, "gamma": 73.93}, "sites": [["C", "2i", -0.019, 0.2833, 0.2175], ["C", "2i", 0.0289, 0.761, 0.3192], ["C", "2i", 0.0054, 0.2892, 0.0916], ["C", "2i", 0.106, 0.1049, 0.7791], ["C", "2i", 0.0958, 0.3287, 0.2679], ["C", "2i", 0.1226, 0.6644, 0.2833], ["C", "2i", 0.158, 0.0693, 0.9146], ["C", "2i", 0.1443, 0.3404, 0.0155], ["C", "2i", 0.1887, 0.0122, 0.7352], ["C", "2i", 0.2316, 0.538, 0.391], ["C", "2i", 0.2328, 0.3826, 0.1905], ["C", "2i", 0.2568, 0.3884, 0.0638], ["C", "2i", 0.288, 0.9442, 1.0044], ["C", "2i", 0.3197, 0.8871, 0.8254], ["C", "2i", 0.3294, 0.4245, 0.3783], ["C", "2i", 0.3358, 0.96, 0.3422], ["C", "2i", 0.3434, 0.4432, 0.2361], ["C", "2i", 0.3691, 0.8523, 0.9605], ["C", "2i", 0.4189, 0.3024, 0.4965], ["H", "2i", 0.0864, 0.7455, 0.9473], ["H", "2i", 0.1277, 0.7557, 0.7237], ["H", "2i", 0.0967, 0.1391, 0.9511], ["H", "2i", 0.077, 0.324, 0.3661], ["H", "2i", 0.112, 0.6824, 0.1794], ["H", "2i", 0.1497, 0.0404, 0.6297], ["H", "2i", 0.1618, 0.3458, 0.9168], ["H", "2i", 0.2274, 0.9196, 0.3298], ["H", "2i", 0.2707, 0.0556, 0.341], ["H", "2i", 0.3256, 0.9173, 0.1094], ["H", "2i", 0.362, 0.4321, 0.0044], ["H", "2i", 0.3838, 0.8161, 0.7905], ["H", "2i", 0.4262, 0.9795, 0.2605], ["H", "2i", 0.468, 0.7535, 0.0316], ["O", "2i", 0.0603, 0.7289, 0.445], ["O", "2i", 0.4403, 0.512, 0.1615], ["S", "2i", 0.2434, 0.5168, 0.5556], ["S", "2i", 0.4144, 0.305, 0.6472], ["S", "2i", 0.4724, 0.8451, 0.5097]], "relaxed_in": "r²SCAN+rVV10", "starting_structure": "a measured one from the Crystallography Open Database"}, "values": {"electron_mass_mₑ": 8.6, "electron_masses_by_direction_mₑ": {"at 17° from b": 4.2, "at 23° from [101]": 14, "at 10° from [10−1]": 30}, "electron_density_of_states_mass_mₑ": 8.3, "effective_density_of_conduction_states_at_300_K_per_cm3": 6e+20, "conduction_bottom_at": "zone-boundary point k = (0.5, 0, 0)", "distance_to_the_next_conduction_band_eV": 0.0, "hole_mass_mₑ": 11, "hole_masses_by_direction_mₑ": {"at 9° from [1−11]": 4.2, "at 14° from a": 43, "at 8° from [1−1−1]": "over 50"}, "hole_density_of_states_mass_mₑ": 9.1, "effective_density_of_valence_states_at_300_K_per_cm3": 6.9e+20, "valence_top_at": "zone-boundary point k = (0.5, 0.5, 0)", "distance_to_the_next_valence_band_eV": 0.14}, "ground_state": {"method": "r²SCAN+rVV10", "program": "dft", "energy_above_hull_meV_per_atom": 200, "magnetic_order": "none"}, "notes_on_the_results": {"notes": ["Holes, whose edge lies at the zone-boundary point k = (0.5, 0.5, 0): 4.25 mₑ at 9° from [1−11], 43.3 at 14° from a and 340 at 8° from [1−1−1], with a harmonic mean of 11.5. Their density-of-states mass, with all bands and valleys, is 9.11 mₑ. At the edge's own wavevector, the next band lies 0.23 eV lower. Among the states within 0.1 eV of the edge, that vertical distance falls to about 0.14 eV.", "HSE06 puts the conduction bottom at zone-boundary point k = (0.5, 0, −0.5), so the electrons' masses may differ from these.", "HSE06 puts the valence top at zone-boundary point k = (0.5, 0, −0.5), so the holes' masses may differ from these.", "The remaining notes are on the crystal's structure and ground state.", "Its volume ends 6% smaller and its cell's a ends 7% shorter than in the measured structure from which it began. The calculation leaves out thermal and zero-point expansion."], "on_the_method": {"known_error": "We have no test on crystals of molecules or on bands as narrow as its electrons' and holes', whose masses depend strongly on the functional, and whose real carriers often hop as small polarons."}}, "run_times": {"this_property": ["r²SCAN+rVV10 single point with band energies, 6 runs (76 atoms, 12 k-points): from 7 s (bands at 1 k-point) to 4.2 min (bands at 320 k-points) on 16 vCPUs, summing to 10 min.", "BoltzTraP2, band interpolation and Boltzmann transport (76 atoms, 6 bands, 322 irreducible k-points): 3 s on 4 vCPUs (AMD EPYC).", "Together these used 2.7 vCPU-hours."]}}